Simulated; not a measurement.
{"formula": "Pb2NiPuO8", "space_group": "Cmmm", "property": "Bader charges", "method": {"name": "r²SCAN+U (U = 2.4 eV on Ni and 1 eV on Pu), with Bader's analysis of the density", "program": "our DFT code", "known_error": "In our tests on over 100 crystals, our DFT code's and VASP's mean charges of an element differed by 0.01 e in the median, and by about 0.3 e at most, in perchlorates, where our DFT code's match a calculation with all the electrons."}, "notes": ["Sites are numbered by element in the order of the structure's list, and are given only where an element's atoms differ by 0.05 e or more.", "A Bader charge is not an oxidation state: in a salt it's usually smaller, and in an alloy it also counts how the atoms share the space.", "Our own script averages the atoms' charges, and gives any maximum of the density on a bond between two like atoms of a non-metal or metalloid to those atoms.", "The values leave out spin–orbit coupling.", "The remaining notes are on the crystal's structure and ground state.", "In our tests on oxides, the gap in r²SCAN with a U missed measured ones by 0.5 eV on average, and was about as often too wide as too narrow.", "r²SCAN+U can choose the wrong magnetic order, or give one to a crystal that really has none."], "caution": "The crystal's structure or ground state is in some doubt; see the notes after the results.", "structure": {"cell": {"a": 7.084, "b": 7.116, "c": 6.416}, "sites": [["Pb", "4k", 0, 0, 0.242], ["Ni", "2b", 0.5, 0, 0], ["Pu", "2c", 0.5, 0, 0.5], ["O", "4g", 0.2049, 0, 0], ["O", "4h", 0.1926, 0, 0.5], ["O", "8n", 0, 0.3166, 0.261]], "relaxed_in": "r²SCAN+U (U = 2.4 eV on Ni and 1 eV on Pu)", "starting_structure": "a calculated one from the Alexandria database"}, "values": {"mean_charges_e": {"Pb": 2.18, "Ni": 1.4, "Pu": 2.73, "O": -1.06}, "charges_of_unlike_sites_e": {"O1": -1.07, "O2": -1.11, "O3": -1.03}, "mean_basin_volumes_Å3": {"Pb": 13.9, "Ni": 9.6, "Pu": 13.9, "O": 13.8}}, "ground_state": {"method": "r²SCAN+U", "program": "our DFT code", "energy_above_hull_meV_per_atom": 111, "magnetic_order": "antiferromagnetic"}, "notes_on_the_results": {"notes": ["The remaining notes are on the crystal's structure and ground state.", "The crystal's relaxation began in space group C2/m with 12 atoms in the primitive cell, and ended within 0.03 Å of the higher symmetry of space group Cmmm.", "The ground state's moments on plutonium are the spins alone, without the orbital moments that spin–orbit coupling brings. The real moments on plutonium, and their order, may be quite different, or they may vanish."]}, "run_times": {"this_property": ["Our DFT code, r²SCAN+U single point with Bader charges (24 atoms, 128 k-points, spin-polarised): 2.3 min on 16 vCPUs (Intel Xeon)."]}}